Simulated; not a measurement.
{"formula": "CaSn2Te3", "space_group": "Immm", "property": "large polarons", "method": {"name": "r²SCAN+rVV10, by Fröhlich's model and Feynman's solution of it, from the band masses, the Born charges and the vibrations at Γ, with the response to a field in r²SCAN", "program": "dft", "known_error": "In our tests on six simple semiconductors and halides, the electrons' coupling lay within 20% of the value that follows from measurements in five (listed by Devreese, arXiv:cond-mat/0004497) and was half of it in CuCl (whose measured phonon we took from memory), and holes, edges of d or f bands and compounds of Pb, Bi or Po weren't tested."}, "notes": ["Spin–orbit coupling is left out. Where an edge is made of the levels of Sn or Te, other than s levels, it can change that carrier's mass severalfold, and the other values change with the mass.", "Masses are in electron masses, at the polar phonons' energy from each band edge, and α is the Fröhlich coupling. The model leaves out short-range forces, which can trap a carrier whatever its α.", "Here k is in the reciprocal vectors of the cell that is given.", "The remaining notes are on the crystal's structure and ground state.", "Without spin–orbit coupling, a narrow gap in r²SCAN+rVV10 of a compound of Sb, Te, Hg or Tl can be too wide as well as too narrow.", "With spin–orbit coupling a gap in r²SCAN+rVV10 is usually too narrow, so it needn't be nearer the real one than the gap without."], "caution": "Some of these results are doubtful; see the notes after them.", "structure": {"cell": {"a": 4.492, "b": 6.334, "c": 13.536}, "sites": [["Ca", "2a", 0, 0, 0], ["Sn", "4i", 0, 0, 0.3339], ["Te", "2d", 0.5, 0, 0.5], ["Te", "4j", 0.5, 0, 0.1668]], "relaxed_in": "r²SCAN+rVV10", "starting_structure": "a calculated one from the Alexandria database"}, "values": {"electron_frohlich_coupling": null, "electron_polaron_binding_meV": null, "electron_polaron_mass_m_e": null, "hole_frohlich_coupling": 0.505, "hole_polaron_binding_meV": 7.6, "hole_polaron_mass_m_e": 0.13, "mean_longitudinal_polar_phonon_meV": 15}, "ground_state": {"method": "r²SCAN+rVV10", "program": "dft", "energy_above_hull_meV_per_atom": 28, "magnetic_order": "none"}, "notes_on_the_results": {"notes": ["ε∞ is 21.18 and ε₀ is too large to be sure of, and 1/ε∞ − 1/ε₀, as a mean over directions, is 0.0435. The longitudinal polar modes that screen most lie between 9 and 23 meV.", "Electrons, at the zone-boundary point k = (0.5, 0.5, 0): the conductivity mass is 0.13, and α uses ⟨√m⟩² = 0.23. Summed over the polar modes, α is 0.67, and with a mean phonon of 15 meV the length √(ħ/2mω) is 33.0 Å. The polaron is bound by 10.1 meV, and its mass is 0.16. With the band's anisotropy, the coupling is taken to add to the polaron's mass as α = 1.10 would in a round band. By direction and band, the masses run from about 0.046 to 1.5 or more, so one mass stands for them only roughly. None of these numbers for the electrons counts as a value, since in r²SCAN+rVV10 another valley at a point near k = (0.5, 0.5, 0.46), or a flat stretch of the band, lies within 0.05 eV of their edge, and the model leaves that out.", "Holes, at a point near k = (0, 0.58, 0): the conductivity mass is 0.12, and α uses ⟨√m⟩² = 0.14. Summed over the polar modes, α is 0.50, and with a mean phonon of 15 meV the length √(ħ/2mω) is 43.3 Å. The polaron is bound by 7.6 meV, and its mass is 0.13. With the band's anisotropy, the coupling is taken to add to the polaron's mass as α = 0.57 would in a round band. By direction and band, the masses run from about 0.066 to 0.29 or more, so one mass stands for them only roughly. Another valley at the zone-boundary point k = (0, 0, 1), 0.07 eV further from the gap, is left out.", "With so narrow a calculated gap, ε∞ and a light band's mass can be far off, and the polarons' values with them."]}, "run_times": {"this_property": ["r²SCAN+rVV10 finite-difference Γ-point phonons with their ground state, 2 runs (6 atoms): 45 s (192 k-points) and 2.4 min (960 k-points) on 16 vCPUs (AMD EPYC).", "r²SCAN DFPT permittivity and Born charges with their ground state (6 atoms, 192 k-points, 768-point k-mesh for the density and further k-points of its own for the field's response): 62 s on 16 vCPUs (AMD EPYC).", "r²SCAN+rVV10 single point with band energies, 6 runs (6 atoms, 135 k-points): from 11 s (bands at 1 k-point) to 20 s (bands at 91 k-points) on 4 vCPUs (AMD EPYC), summing to 81 s.", "r²SCAN+rVV10 single point with band energies (6 atoms, 135 k-points, bands at 204 k-points): 9 s on 16 vCPUs (AMD EPYC).", "Together these used 74 vCPU-minutes."]}}